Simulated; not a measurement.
{"formula": "MnNi4Zn7", "space_group": "P-1", "property": "orbital make-up of the electronic states", "method": {"name": "r²SCAN, with Löwdin's projections of the states", "program": "our DFT code", "known_error": "In our tests on 61 crystals, our DFT code and VASP agreed within 0.05 eV on a centre and 1 point on a share nine times in ten, but another choice of orbitals often changes a share by 10 to 60% of itself, and typically moves a centre by 0.1 eV, or by 0.3 for an early metal's d and 0.7 for a metal's p."}, "notes": ["Our DFT code projects the states on free atoms' orbitals, made orthogonal by Löwdin's method, and our own script averages over energy, so counts and shares are approximate.", "A shell's centre is the mean energy of the middle 80% of its filled states, over all its element's atoms, and its marks are the means around their 10% and 90% points. Its count includes its share of the bonds, so a formally empty shell has one too.", "In our tests against measurement (in arXiv:1505.05245 and arXiv:2007.11150), r²SCAN put the d states of Zn and Cd 1.6 to 3.2 eV too high.", "Energies are from the Fermi level, and states are counted down to −12 eV, or −17 for Zn 3d. A shell may have gaps between its marks, so its centre is a mean and needn't be a level. Weight in a distant band can pull a mark far out, and the centre too.", "Densities of states are of both spins, and are converged to about 5%, except beside narrow peaks and in dips. Those at the Fermi level are averaged over about 0.1 eV, so beside a steep edge they take in its tail.", "The remaining notes are on the crystal's structure and ground state.", "r²SCAN can give a metal moments that are too large, or that the real one lacks, and can choose the wrong order."], "caution": "Some of these results are doubtful; see the notes after them.", "structure": {"cell": {"a": 4.554, "b": 5.161, "c": 6.828, "alpha": 78.43, "beta": 71.45, "gamma": 89.48}, "sites": [["Mn", "1a", 0, 0, 0], ["Ni", "2i", 0.169, 0.4218, 0.3261], ["Ni", "2i", 0.324, 0.8417, 0.6719], ["Zn", "1c", 0, 0.5, 0], ["Zn", "2i", 0.1754, 0.9133, 0.3461], ["Zn", "2i", 0.3273, 0.3421, 0.6523], ["Zn", "2i", 0.4977, 0.2534, 0.0082]], "relaxed_in": "r²SCAN", "starting_structure": "a calculated one from the Alexandria database"}, "values": {"filled_shells": {"Mn 3d": {"electrons_per_atom": 5.8, "centre_eV": -3.04, "lower_mark_eV": -4.9, "upper_mark_eV": -1.1}, "Ni 3d": {"electrons_per_atom": 9.1, "centre_eV": -1.65, "lower_mark_eV": -3.1, "upper_mark_eV": -0.7}, "Zn 3d": {"electrons_per_atom": 10.0, "centre_eV": -7.66, "lower_mark_eV": -8.3, "upper_mark_eV": -7.0}}, "states_at_the_fermi_level_per_eV_per_atom": 0.46, "mean_states_per_eV_per_atom_in_ranges_from_the_fermi_level": {"−1.5 to 0 eV": 1.08, "−0.3 to 0 eV": 0.52, "0 to 0.3 eV": 0.44, "0 to 1.5 eV": 0.39}, "shares_at_the_fermi_level_percent": {"Ni 3d": 44, "Mn 3d": 11, "Zn 3d": 1, "the rest": 43}, "states_at_the_fermi_level_per_eV_per_atom_of_its_element": {"Mn 3d": 0.6, "Ni 3d": 0.62, "Zn 3d": 0.012}}, "ground_state": {"method": "r²SCAN", "program": "our DFT code", "energy_above_hull_meV_per_atom": 99, "magnetic_order": "antiferromagnetic"}, "notes_on_the_results": {"notes": ["Within 1.5 eV of the Fermi level the density of states, per eV and atom and averaged over about 0.1 eV, is highest (1.78) at −1.10 eV. It stays above half of that from −2.53 to −0.58 eV, which reaches beyond those 1.5 eV. Within 1.5 eV of the Fermi level it is lowest (0.33) at the upper end of that range.", "The rest of the states lies in shells that aren't named, such as most elements' outer s, or in no orbital, as between the atoms. At the Fermi level it is so large that the named shells are a poor description. Most metals' empty p shells aren't projected on, so their neighbours' counts and shares take in part of that weight."]}, "run_times": {"this_property": ["Our DFT code, r²SCAN single point with density of states (24 atoms, 192 k-points, 1,155-point k-mesh for the density of states, spin-polarised): 10 min on 16 vCPUs (Intel Xeon)."]}}